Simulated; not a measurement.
{"formula": "CsYP2Se7", "space_group": "C2", "property": "effective masses", "method": {"name": "r²SCAN+rVV10 without spin–orbit coupling or phonons, as the bare bands' conductivity masses, averaged over each edge's carriers at 300 K", "program": "The DFT code and BoltzTraP2 26.3.1", "known_error": "In our tests against HSE06 with spin–orbit coupling, r²SCAN's mean masses were 8% off for the electrons of 12 semiconductors and 13% off for the holes of nine, which were mostly too light."}, "notes": ["A carrier's mass is the harmonic mean over directions.", "The distance to the next band is the least at one k-point, among the states within 0.1 eV of the edge.", "The remaining notes are on the crystal's structure and ground state.", "The gap in r²SCAN+rVV10 is typically 20 to 30% too narrow, by our tests."], "caution": "The crystal's structure or ground state is in some doubt; see the notes after the results.", "structure": {"cell": {"a": 9.386, "b": 10.512, "c": 6.865, "beta": 99.85}, "sites": [["Cs", "2a", 0, 0, 0], ["Y", "2b", 0, 0.6137, 0.5], ["P", "4c", 0.1917, 0.2588, 0.5993], ["Se", "2b", 0, 0.1222, 0.5], ["Se", "4c", 0.1226, 0.4172, 0.7658], ["Se", "4c", 0.1645, 0.6412, 0.1895], ["Se", "4c", 0.2141, 0.7962, 0.6638]], "relaxed_in": "r²SCAN+rVV10", "starting_structure": "a calculated one from the Open Quantum Materials Database"}, "values": {"electron_mass_mₑ": 0.53, "electron_masses_by_direction_mₑ": {"at 9° from the normal to the bc plane": 0.3, "along b": 0.49, "at 9° from c": 3.0}, "electron_density_of_states_mass_mₑ": 0.73, "effective_density_of_conduction_states_at_300_K_per_cm3": 1.6e+19, "conduction_bottom_at": "Γ", "distance_to_the_next_conduction_band_eV": 0.64, "hole_mass_mₑ": 1.9, "hole_masses_by_direction_mₑ": {"at 5° from [101]": 1.5, "at 23° from [10−1]": 2.2, "along b": 2.2}, "hole_density_of_states_mass_mₑ": 1.7, "effective_density_of_valence_states_at_300_K_per_cm3": 5.7e+19, "valence_top_at": "Γ", "distance_to_the_next_valence_band_eV": 0.14}, "ground_state": {"method": "r²SCAN+rVV10", "program": "dft", "energy_above_hull_meV_per_atom": 37, "magnetic_order": "none"}, "notes_on_the_results": {"notes": ["The remaining notes are on the crystal's structure and ground state.", "The crystal's relaxation moved far from the starting structure."]}, "run_times": {"this_property": ["r²SCAN+rVV10 single point with band energies, 6 runs (11 atoms, 36 k-points): from 20 s (bands at 52 k-points) to 57 s (bands at 261 k-points) on 16 vCPUs (Intel Xeon), summing to 4.4 min.", "BoltzTraP2, band interpolation and Boltzmann transport (11 atoms, 4 bands, 750 irreducible k-points): 24 s on 4 vCPUs (AMD EPYC).", "Together these used 72 vCPU-minutes."]}}